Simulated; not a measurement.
{"formula": "Tl3AsO4", "space_group": "P6_3", "property": "band gap", "method": {"name": "HSE06, without phonons or spin–orbit coupling, but for the values that name the coupling", "program": "dft", "known_error": "In our tests on 150 semiconductors to which it gave 1 to 4 eV, HSE06 missed the measured gap by 0.3 eV on average, and was up to about 1 eV too narrow in ionic ones."}, "notes": ["HSE06's band edges were sought on its k-mesh, at points where the ground state's bands lie at or near their edges, and where its own levels pointed to a narrower gap. So a place that symmetry doesn't fix is usually taken from those bands, and is only rough.", "The change that spin–orbit coupling makes to the gap is from HSE06 made self-consistent with it.", "In our tests on 16 gaps under 4 eV, HSE06 with the coupling was 0.2 eV narrower than measured on average, and it can be 1 eV narrower in an ionic crystal.", "Coordinates of k are in the reciprocal axes of the conventional cell."], "values": {"band_gap_eV": 3.38, "gap_type": "indirect", "valence_top_at": "near k = (0.33, 0.07, 0)", "conduction_bottom_at": "Γ", "least_direct_gap_eV": 3.58, "least_direct_gap_at": "Γ", "band_gap_with_spin_orbit_eV": 3.3, "least_direct_gap_with_spin_orbit_eV": 3.5}, "structure": {"cell": {"a": 8.737, "c": 5.206}, "sites": [["Tl", "6c", 0.089, 0.3623, 0], ["As", "2b", "1/3", "2/3", 0.4849], ["O", "2b", "1/3", "2/3", 0.1552], ["O", "6c", 0.1249, 0.5253, 0.5853]], "relaxed_in": "r²SCAN", "starting_structure": "a calculated one from the Materials Project"}, "ground_state": {"method": "r²SCAN", "program": "dft", "energy_above_hull_meV_per_atom": 0, "band_gap_eV": 2.88, "band_gap_with_spin_orbit_eV": 2.8, "magnetic_order": "none"}, "run_times": {"this_property": ["HSE06 single point with band energies, 2 runs (16 atoms): 29 s (16 k-points, bands at 1 k-point) and 1.9 min (45 k-points, bands at 5 k-points) on 16 vCPUs.", "HSE06+SOC single point with band energies (16 atoms, 16 k-points, bands at 1 k-point): 84 s on 32 vCPUs (AMD EPYC).", "Together these used 83 vCPU-minutes."]}}